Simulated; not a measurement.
{"formula": "Ca4SnS5", "space_group": "I4/mmm", "property": "relaxed structure and formation energy", "method": {"name": "r²SCAN", "program": "dft", "known_error": "On compounds other than oxides and halides in our tests, it missed measured formation enthalpies by 0.06 eV per atom and volumes by 1.6% on average. Its competing phases and elements may have used one too. Put on one zero, their energies agreed within 0.13 meV per atom in nine of ten, but about one magnetic run in fifty ended in another state."}, "notes": ["A learned potential took the relaxation's first steps, and DFT finished it. No distortion of lower symmetry was looked for, except any that an order of spins or orbitals brings, so the crystal may be unstable against one.", "The values with spin–orbit coupling rest on a further run, with no atom moved. All the others leave it out.", "The hull is built from a list of measured and predicted phases of these elements, in the same method. Most of those were relaxed by a learned potential and then loosely by DFT, which in a few left the potential's cell as it was.", "A label such as Ca1 counts that element's sites, in the structure's order.", "The formation energy is relative to fcc Ca, grey Sn and orthorhombic S₈."], "caution": "Some of these results are doubtful; see the notes after them.", "structure": {"cell": {"a": 4.046, "c": 28.675}, "sites": [["Ca", "4e", 0, 0, 0.2008], ["Ca", "4e", 0, 0, 0.3995], ["Sn", "2a", 0, 0, 0], ["S", "2b", 0, 0, 0.5], ["S", "4e", 0, 0, 0.1016], ["S", "4e", 0, 0, 0.2998]], "relaxed_in": "r²SCAN", "before_relaxation": {"source": "a calculated one, made by putting other elements into a structure from the Materials Project or the Crystallography Open Database and relaxing it with the learned potential PET-OMat", "space_group": "I4/mmm", "cell": {"a": 4.064, "c": 28.809}, "sites": [["Ca", "4e", 0, 0, 0.2008], ["Ca", "4e", 0, 0, 0.3993], ["Sn", "2a", 0, 0, 0], ["S", "2b", 0, 0, 0.5], ["S", "4e", 0, 0, 0.1016], ["S", "4e", 0, 0, 0.2998]]}}, "values": {"formation_energy_eV_per_atom": -2.039, "energy_above_hull_meV_per_atom": 28, "cohesive_energy_eV_per_atom": 4.68, "band_gap_eV": 0.57, "gap_is_direct": true, "least_direct_gap_eV": 0.57, "density_g_per_cm3": 3.11, "volume_Å3_per_atom": 23.47, "magnetic_order": "none", "formation_energy_with_spin_orbit_eV_per_atom": -2.036, "band_gap_with_spin_orbit_eV": 0.52, "least_direct_gap_with_spin_orbit_eV": 0.52, "dimensions_of_bonding": 3, "is_polar": false, "nearest_neighbours_Å": {"Ca–S": 2.84, "Sn–S": 2.86}, "neighbours": {"Ca1": "6 S (2 at 2.84 and 4 at 2.86 Å) [CaS₆ octahedron]", "Ca2": "6 S (5 at 2.86 and 1 at 2.88 Å) [CaS₆ octahedron]", "Sn": "6 S (4 at 2.86 and 2 at 2.91 Å) [SnS₆ octahedron]", "S1": "4 Sn at 2.86 Å and 2 Ca at 2.88 Å", "S2": "5 Ca (1 at 2.84 and 4 at 2.86 Å) and 1 Sn at 2.91 Å", "S3": "6 Ca (1 at 2.84 and 5 at 2.86 Å)"}, "lowest_mixture_of_other_formulas": [{"formula": "CaS", "space_group": "Fm-3m", "share_of_atoms": 0.8, "formation_energy_eV_per_atom": -2.461, "structure_is_from": "the Materials Project"}, {"formula": "SnS", "space_group": "Pnma", "share_of_atoms": 0.2, "formation_energy_eV_per_atom": -0.488, "structure_is_from": "the Materials Project"}], "energy_above_that_mixture_meV_per_atom": 28}, "notes_on_the_results": {"notes": ["With a gap as narrow as this crystal's, r²SCAN can put the wrong valley lowest, as it does in Ge.", "Through its 6 S, Ca1 shares edges with 12 Ca, and corners with 5 Ca (Ca–S–Ca 179 to 180°) and 1 Sn. Through its 6 S, Ca2 shares edges with 8 Ca and 4 Sn, and corners with 6 Ca (Ca–S–Ca 179 to 180°). Through its 6 S, Sn shares edges with 8 Ca and 4 Sn, and corners with 2 Ca and 4 Sn (Sn–S–Sn 180°).", "Another structure of this formula, one from Alexandria in space group I4, lies 5 meV per atom above the crystal, which counts as a tie, and has nearly the same volume.", "No moments survive from a start with parallel spins.", "The band gap is direct, at the zone-boundary point k = (0.5, 0, 0.5). Here k is in the reciprocal axes of the conventional cell.", "At its size, the gap in r²SCAN is typically 20 to 40% too narrow, by our tests, and can be under half the real one."]}, "run_times": {"relaxation_and_ground_state": ["r²SCAN single point, 3 runs (10 atoms): from 6 s (25 k-points) to 10 s (243 k-points) on 4 vCPUs (AMD EPYC), summing to 26 s.", "r²SCAN relaxation (10 atoms, 49 k-points, 4 steps): 11 s on 4 vCPUs (AMD EPYC).", "r²SCAN single point with band energies, 2 runs (10 atoms, 49 k-points): 7 s (bands at 5 k-points) and 11 s (bands at 35 k-points) on 4 vCPUs (AMD EPYC).", "r²SCAN+SOC single point with band energies (10 atoms, 25 k-points, bands at 5 k-points): 11 s on 4 vCPUs (AMD EPYC).", "Together these used 4.4 vCPU-minutes."]}}